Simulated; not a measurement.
{"formula": "SrAu2SnS4", "space_group": "I222", "property": "surface energy and band edges", "of": {"face": "(0 1 1)", "termination": "half a plane of Sr, with S at 0.77 Å beneath it as cut"}, "method": {"name": "r²SCAN+rVV10 on a slab, with HSE06 for the band edges that are marked so", "program": "dft", "known_error": "In our tests on ten faces, ionisation energies were on average 0.4 eV off in HSE06 and 0.8 in r²SCAN, and up to 1.1 and 1.7 too low (MgO), and seven faces' affinities 0.3 and 0.4 eV off on average, and up to 0.9 and 1.2; the surface energy is untested."}, "notes": ["Layers, chains or molecules can stay where the learned potential left them, with forces under the limit, so the outer atoms' moves are unsure.", "The cut leaves half of one plane on each side, and a face that ends in a whole plane can have very different values.", "The slab is bare and stoichiometric. A learned potential (PET-OMat) chose its cut and starting positions, from which r²SCAN+rVV10 relaxed it, with its middle held. A reconstruction may have been missed.", "The values leave out spin–orbit coupling."], "caution": "Some of these results are doubtful; see the notes after them.", "structure": {"cell": {"a": 6.514, "b": 7.61, "c": 8.038}, "sites": [["Sr", "2a", 0, 0, 0], ["Au", "4h", 0.5, 0.3048, 0], ["Sn", "2d", 0, 0.5, 0], ["S", "8k", 0.212, 0.3086, 0.83]], "relaxed_in": "r²SCAN+rVV10", "starting_structure": "a calculated one, made by putting other elements into a structure from the Materials Project or the Crystallography Open Database and relaxing it with the learned potential PET-OMat", "slab": {"atoms": 64, "thickness_A": 22.1, "surface_cell": {"a": 6.51, "b": 11.07, "gamma": 90.0}}}, "values": {"surface_energy_J_per_m2": null, "ionisation_energy_eV": 4.52, "electron_affinity_eV": 3.47, "ionisation_energy_hse06_eV": 4.72, "electron_affinity_hse06_eV": 3.17, "gap_at_face_eV": 1.05, "tensile_surface_stress_averaged_over_directions_N_per_m": 0.1, "outer_atoms_move_out_from_slab_middle_A": {"Sr": -1.0}}, "ground_state": {"method": "r²SCAN+rVV10", "program": "dft", "energy_above_hull_meV_per_atom": 57, "magnetic_order": "none"}, "notes_on_the_results": {"notes": ["Relaxed in a learned potential, the crystal would itself distort in this face's cell. That may have lowered the surface energy by up to 0.05 J/m², so it isn't given as a value. The slab's free planes may have distorted too, so its other values are less sure.", "Relaxing moves Sr atoms by up to 1.2 Å, so the values are of a face that has rearranged, and may no longer end as it was cut.", "The cut breaks 5.5 Sr–S (3.05 Å) bonds per nm², besides 5.5 Au–S (3.11 Å) and 5.5 Sr–S (3.56 Å) contacts, for the two new faces together.", "The remaining notes are on the crystal's structure and ground state.", "At its size, the gap in r²SCAN+rVV10 is typically 20 to 40% too narrow, by our tests, and can be under half the real one."]}, "run_times": {"this_property": ["The learned potential PET-OMat, first guess at the structure, which DFT may not use (8 atoms): 9 s on 4 vCPUs (AMD EPYC).", "The learned potential PET-OMat, screening and relaxations of candidate slabs, 5 runs (at most 128 atoms): from 90 s (1 face) to 5.9 min (12 faces) on 16 vCPUs, summing to 13 min.", "r²SCAN+rVV10 relaxation in a fixed cell, 6 runs (6 k-points, cell with vacuum): from 16 s (24 atoms, 5 steps) to 86 s (64 atoms, 7 steps) on 16 vCPUs (Intel Xeon), summing to 5.6 min.", "r²SCAN+rVV10 single point, 10 runs: from 20 s (48 atoms, 4 k-points, cell with vacuum) to 8.0 min (56 atoms, 45 k-points, cell with vacuum) on 16 vCPUs (Intel Xeon), summing to 15 min.", "r²SCAN+rVV10 single point, 6 runs: from 14 s (8 atoms, 84 k-points) to 38 s (24 atoms, 12 k-points, cell with vacuum) on 4 vCPUs (Intel Xeon), summing to 2.4 min.", "r²SCAN+rVV10 single point with band energies, 3 runs (cell with vacuum): from 44 s (40 atoms, 12 k-points, bands at 16 k-points) to 2.8 min (64 atoms, 6 k-points, bands at 14 k-points) on 16 vCPUs (Intel Xeon), summing to 6.0 min.", "r²SCAN+rVV10 single point with band energies, 2 runs (8 atoms, bands at 1 k-point): 10 s (32 k-points) and 16 s (96 k-points) on 4 vCPUs (Intel Xeon).", "HSE06 single point (8 atoms, 96 k-points): 13 s on 16 vCPUs (AMD EPYC).", "HSE06 single point, 3 runs (4 k-points, cell with vacuum): from 36 s (24 atoms) to 2.4 min (48 atoms) on 16 vCPUs (Intel Xeon), summing to 5.3 min.", "Together these used 12 vCPU-hours.", "These runs were for 4 cuts of its faces together."]}}